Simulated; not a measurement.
{"formula": "CeCr6S8", "space_group": "R-3", "property": "band gap", "method": {"name": "HSE06, without phonons or spin–orbit coupling", "program": "dft", "known_error": "In our tests on 44 magnetic insulators of 3d metals, HSE06 missed the measured gap, mostly an edge of absorption, by 0.7 eV on average, and was usually too wide."}, "notes": ["Whether the gap is direct is judged in the zone of the magnetic cell, which is twice as large as the crystal's primitive cell and folds its bands.", "HSE06 can open a false gap in a magnetic chalcogenide, pnictide or intermetallic compound of V, Cr, Fe, Co or Ni that is really a metal, or make a real gap far too wide: in one of our tests three times the measured one.", "The remaining notes are on the crystal's structure and ground state.", "r²SCAN leaves the 4f electron of trivalent Ce at the Fermi level, which can make an insulator a metal. A partly filled 4f shell has several states in r²SCAN, and a calculation can end in one that is up to 0.1 eV per atom above the lowest.", "r²SCAN can give a metal moments that are too large, or that the real one lacks, and can choose the wrong order.", "r²SCAN's large moments on Cr made several metals' volumes over 5% too large in our tests.", "r²SCAN puts the magnetic metals Cr, Fe and Co too low in energy beside many of their compounds, so this crystal's energy above the hull may be too high."], "caution": "The crystal's structure or ground state is in some doubt; see the notes after the results.", "structure": {"cell": {"a": 9.181, "c": 11.348}, "sites": [["Ce", "3a", 0, 0, 0], ["Cr", "18f", 0.0219, 0.194, 0.3932], ["S", "6c", 0, 0, 0.2502], ["S", "18f", 0.0147, 0.3904, 0.2506]], "relaxed_in": "r²SCAN", "starting_structure": "a guess, made by putting other elements into another crystal's structure, and relaxing or resizing it with learned potentials"}, "values": {"band_gap_eV": 0.55, "gap_type": "direct", "least_direct_gap_eV": 0.55}, "ground_state": {"method": "r²SCAN", "program": "dft", "energy_above_hull_meV_per_atom": 41, "band_gap_eV": 0.0, "magnetic_order": "antiferromagnetic"}, "notes_on_the_results": {"notes": ["The structure was relaxed as a metal's, since r²SCAN leaves it no gap.", "The remaining notes are on the crystal's structure and ground state.", "In its magnetic order, a distortion strains the crystal by up to 1.2% and shifts atoms by up to 0.08 Å, which is averaged out in the structure that is given.", "The ground state's bands, in r²SCAN, touch or overlap only slightly, and that functional can close a real gap."]}, "run_times": {"this_property": ["HSE06 single point with band energies, with its SCF unconverged, 3 runs (30 atoms, 3×3×3 k-mesh, bands at 10 k-points, spin-polarised): 5.6 to 8.7 min each on 32 vCPUs, summing to 21 min.", "PBEsol+U single point, with its SCF unconverged (30 atoms, 8 k-points, spin-polarised): 23 min on 4 vCPUs (Intel Xeon).", "PBEsol+U single point (30 atoms, 8 k-points, spin-polarised): 7.4 min on 16 vCPUs (AMD EPYC).", "PBEsol+U single point (30 atoms, 8 k-points, spin-polarised): 63 s on 4 vCPUs (Intel Xeon).", "PBEsol+U search for the lowest filling of the orbitals (30 atoms, 8 k-points, spin-polarised, light settings): 14 min on 16 vCPUs (Intel Xeon).", "HSE06 single point with band energies, 2 runs (30 atoms, 3×3×3 k-mesh, spin-polarised): 2.2 h (bands at 7 k-points) and 2.6 h (bands at 10 k-points) on 32 vCPUs (Intel Xeon).", "Together these used 171 vCPU-hours."]}}